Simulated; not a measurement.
{"formula": "Mn3Pd3Au2", "space_group": "Cmmm", "property": "magnetic moments under pressure", "method": {"name": "r²SCAN, from cells of slightly less and more volume with the shape and atoms relaxed, at 0 K", "program": "dft", "known_error": "In our tests of r²SCAN on three strongly magnetic metals, the net moment's fall with pressure was within 12% of the measured one in two of them, but three times too small in YFe₂, and in 29 crystals whose d ln m/d ln V was 1 or more, another meta-GGA found no magnetic order in half, and typically differed by a factor of two in the rest."}, "notes": ["r²SCAN can give V, Cr or Mn moments that are too large, or that the real metal lacks, and may then make it far too soft. In one test, on ten metals in which a third or more of the atoms were of those elements and had at least 1 μB, three bulk moduli were 24 to 43% below the measured ones, and the rest within 18%.", "The values leave out spin–orbit coupling.", "The remaining notes are on the crystal's structure and ground state.", "r²SCAN can give a metal moments that are too large, or that the real one lacks, and can choose the wrong order.", "r²SCAN's large moments on Mn made several metals' volumes over 5% too large in our tests."], "caution": "The crystal's structure or ground state is in some doubt; see the notes after the results.", "structure": {"cell": {"a": 7.778, "b": 7.909, "c": 4.031}, "sites": [["Mn", "2a", 0, 0, 0], ["Mn", "4j", 0, 0.2682, 0.5], ["Pd", "2b", 0.5, 0, 0], ["Pd", "4h", 0.2299, 0, 0.5], ["Au", "4e", 0.25, 0.25, 0]], "relaxed_in": "r²SCAN", "starting_structure": "a calculated one, made by putting other elements into a structure from the Materials Project or the Crystallography Open Database and relaxing it with the learned potential PET-OMat"}, "values": {"log_moment_slope_with_log_volume": 0.3, "hydrostatic_bulk_modulus_GPa": 143}, "ground_state": {"method": "r²SCAN", "program": "dft", "energy_above_hull_meV_per_atom": 12, "magnetic_order": "ferrimagnetic", "kind_of_order_is_decided_in_this_method": false}, "notes_on_the_results": {"notes": ["With 2% less and more volume (steps of 0.02 in ln V), and the shape and atoms relaxed, in the same magnetic order, the pressure changes by +3.01 and −2.71 GPa, which is a bulk modulus of 143 GPa. Each 1% of volume changes a by 0.30%, b by 0.31% and c by 0.39%.", "The integral of the spin density's size, which is 1.75 μB per atom, changes by −0.62% when squeezed and by +0.60% when stretched, so d ln m/d ln V is 0.30. The net moment changes by −0.001 and +0.003 μB per formula unit.", "The remaining notes are on the crystal's structure and ground state.", "The magnetic order is undecided, since the lowest states are too close to rank with confidence."]}, "run_times": {"this_property": ["r²SCAN relaxation in a fixed cell, 8 runs (8 atoms, 700 k-points, spin-polarised): from 14 s to 43 s (both of those: 3 steps) on 16 vCPUs, summing to 3.3 min."]}}